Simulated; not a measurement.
{"formula": "Nb2MnRu", "space_group": "P4/mmm", "property": "relaxed structure and formation energy", "method": {"name": "r²SCAN", "program": "dft", "known_error": "On alloys and other crystals with few anions or none in our tests, it missed measured formation enthalpies by 0.05 eV per atom and volumes by 1.5% on average. Its competing phases and elements may have used any of our builds. Put on one zero, their energies agreed within 0.13 meV per atom in nine of ten, but about one magnetic run in fifty ended in another state."}, "notes": ["A learned potential took the relaxation's first steps, and DFT finished it. No distortion of lower symmetry was looked for, except any that an order of spins or orbitals brings, so the crystal may be unstable against one.", "The hull is built from a list of measured and predicted phases of these elements, in the same method. Most of those were relaxed by a learned potential and then loosely by DFT, which in a few left the potential's cell as it was.", "In our tests the cohesive energies of 22 transition metals missed by 0.4 eV per atom on average, and a compound carries its elements' errors in proportion.", "The states at the Fermi level are averaged over about 0.1 eV.", "The formation energy is relative to bcc Nb, antiferromagnetic δ-Mn (lower in r²SCAN than its usual form) and hcp Ru."], "structure": {"cell": {"a": 3.093, "c": 6.259}, "sites": [["Nb", "2g", 0, 0, 0.2373], ["Mn", "1c", 0.5, 0.5, 0], ["Ru", "1d", 0.5, 0.5, 0.5]], "relaxed_in": "r²SCAN", "before_relaxation": {"source": "a calculated one from the Alexandria database", "space_group": "P4/mmm", "cell": {"a": 3.099, "c": 6.37}, "sites": [["Nb", "2g", 0, 0, 0.2362], ["Mn", "1c", 0.5, 0.5, 0], ["Ru", "1d", 0.5, 0.5, 0.5]]}}, "values": {"formation_energy_eV_per_atom": -0.127, "energy_above_hull_meV_per_atom": 88, "cohesive_energy_eV_per_atom": 5.72, "band_gap_eV": 0.0, "states_at_fermi_level_per_eV_per_atom": 0.53, "unenhanced_sommerfeld_coefficient_mJ_per_K2_per_mol_of_atoms": 1.26, "density_g_per_cm3": 9.48, "volume_Å3_per_atom": 14.97, "magnetic_order": "none", "dimensions_of_bonding": 3, "is_polar": false, "nearest_neighbours_Å": {"Nb–Mn": 2.64, "Nb–Ru": 2.74}, "neighbours": {"Nb": "4 Mn at 2.64 Å, 4 Ru at 2.74 Å and 6 Nb (1 at 2.97, 4 at 3.09 and 1 at 3.29 Å)", "Mn": "8 Nb at 2.64 Å, 4 Mn at 3.09 Å and 2 Ru at 3.13 Å", "Ru": "8 Nb at 2.74 Å, 4 Ru at 3.09 Å and 2 Mn at 3.13 Å"}, "lowest_mixture_of_other_formulas": [{"formula": "Nb3Ru", "space_group": "P4/mmm", "share_of_atoms": 0.667, "formation_energy_eV_per_atom": -0.247, "structure_is_from": "OQMD"}, {"formula": "Mn3Ru", "space_group": "P4/mmm", "share_of_atoms": 0.333, "formation_energy_eV_per_atom": -0.151, "structure_is_from": "our own calculations"}], "energy_above_that_mixture_meV_per_atom": 88}, "notes_on_the_results": {"notes": ["Another structure of this formula, one built by analogy with a form of Nb₂TcRu, in space group Fm-3m, lies 34 meV per atom above the crystal.", "This is the lowest state found from 12 collinear starts. With the two compared states relaxed and with the full k-points, this state lies 42 meV per Mn below parallel spins."]}, "run_times": {"relaxation_and_ground_state": ["The learned potential PET-OMat, first guess at the structure, which DFT may not use (4 atoms): 14 s on 4 vCPUs (AMD EPYC).", "r²SCAN single point, 15 runs: from 6 s (4 atoms, 810 k-points, light settings) to 31 s (8 atoms, 400 k-points, spin-polarised, light settings) on 4 vCPUs (AMD EPYC), summing to 3.8 min.", "r²SCAN single point (16 atoms, 256 k-points, spin-polarised, light settings): 35 s on 16 vCPUs (AMD EPYC).", "r²SCAN relaxation, 2 runs (4 atoms): 13 s (576 k-points, 6 steps) and 15 s (512 k-points, spin-polarised, 8 steps) on 4 vCPUs (AMD EPYC).", "r²SCAN relaxation, 2 runs (4 atoms, 3,388 k-points, 6 steps): 11 s and 17 s (spin-polarised) on 16 vCPUs (AMD EPYC).", "r²SCAN single point, 4 runs (spin-polarised, light settings): from 16 s (4 atoms, 648 k-points) to 2.8 min (8 atoms, 400 k-points) on 4 vCPUs (AMD EPYC), summing to 3.7 min.", "r²SCAN single point with band energies (4 atoms, 810 k-points, bands at 325 k-points): 12 s on 4 vCPUs (AMD EPYC).", "Together these used 50 vCPU-minutes."]}}